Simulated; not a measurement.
{"formula": "Pd2CuAl4", "space_group": "P4/mmm", "property": "relaxed structure and formation energy", "method": {"name": "r²SCAN", "program": "dft", "known_error": "On alloys and other crystals with few anions or none in our tests, it missed measured formation enthalpies by 0.05 eV per atom and volumes by 1.5% on average. Its competing phases and elements may have used any of our builds. Put on one zero, their energies agreed within 0.13 meV per atom in nine of ten, but about one magnetic run in fifty ended in another state."}, "notes": ["A learned potential took the relaxation's first steps, and DFT finished it. No distortion of lower symmetry was looked for, except any that an order of spins or orbitals brings, so the crystal may be unstable against one.", "The hull is built from a list of measured and predicted phases of these elements, in the same method. Most of those were relaxed by a learned potential and then loosely by DFT, which in a few left the potential's cell as it was.", "In our tests the cohesive energies of 22 transition metals missed by 0.4 eV per atom on average, and a compound carries its elements' errors in proportion.", "The states at the Fermi level are averaged over about 0.1 eV.", "A label such as Pd1 counts that element's sites, in the structure's order.", "The formation energy is relative to fcc Pd (ferromagnetic in r²SCAN, unlike the real metal; the moments lower that metal by about 10 meV per Pd atom), fcc Cu and fcc Al.", "Our list of phases has no other structure of this formula, so none was compared."], "values": {"formation_energy_eV_per_atom": -0.603, "energy_above_hull_meV_per_atom": 39, "cohesive_energy_eV_per_atom": 4.38, "band_gap_eV": 0.0, "states_at_fermi_level_per_eV_per_atom": 0.28, "unenhanced_sommerfeld_coefficient_mJ_per_K2_per_mol_of_atoms": 0.66, "density_g_per_cm3": 6.03, "volume_Å3_per_atom": 15.11, "magnetic_order": "none", "dimensions_of_bonding": 3, "is_polar": false, "nearest_neighbours_Å": {"Pd–Al": 2.55, "Cu–Al": 2.61}, "neighbours": {"Pd1": "8 Al at 2.55 Å and 2 Cu at 2.98 Å", "Pd2": "8 Al at 2.61 Å and 4 Cu at 2.98 Å [distorted cuboctahedron]", "Cu": "8 Al at 2.61 Å and 6 Pd at 2.98 Å", "Al": "4 Pd (2 at 2.55 and 2 at 2.61 Å), 2 Cu at 2.61 Å and 5 Al (1 at 2.88 and 4 at 2.98 Å)"}, "lowest_mixture_of_other_formulas": [{"formula": "Pd2Al3", "space_group": "P-3m1", "share_of_atoms": 0.714, "formation_energy_eV_per_atom": -0.804, "structure_is_from": "the Materials Project"}, {"formula": "CuAl", "space_group": "C2/m", "share_of_atoms": 0.286, "formation_energy_eV_per_atom": -0.238, "structure_is_from": "the Materials Project"}], "energy_above_that_mixture_meV_per_atom": 39}, "structure": {"cell": {"a": 4.209, "c": 5.968}, "sites": [["Pd", "1a", 0, 0, 0], ["Pd", "1d", 0.5, 0.5, 0.5], ["Cu", "1b", 0, 0, 0.5], ["Al", "4i", 0, 0.5, 0.2409]], "relaxed_in": "r²SCAN", "before_relaxation": {"source": "a calculated one from the Alexandria database", "space_group": "P4/mmm", "cell": {"a": 4.232, "c": 6.049}, "sites": [["Pd", "1a", 0, 0, 0], ["Pd", "1d", 0.5, 0.5, 0.5], ["Cu", "1b", 0, 0, 0.5], ["Al", "4i", 0, 0.5, 0.2395]]}}, "notes_on_the_results": {"notes": ["The relaxed crystal is itself among the listed phases, one from Alexandria.", "No lower state came from starting with parallel spins."]}, "run_times": {"relaxation_and_ground_state": ["The learned potential PET-MAD, first guess at the structure, which DFT may not use (7 atoms): 10 s on 4 vCPUs (AMD EPYC).", "r²SCAN single point, 5 runs (7 atoms): from 3 s (294 k-points, light settings) to 13 s (810 k-points) on 4 vCPUs, summing to 33 s.", "r²SCAN relaxation, 2 runs (7 atoms): 7 s (810 k-points, 6 steps) and 17 s (392 k-points, 5 steps) on 4 vCPUs.", "r²SCAN single point with band energies (7 atoms, 400 k-points, bands at 207 k-points): 6 s on 4 vCPUs (AMD EPYC 9R45).", "Together these used 4.9 vCPU-minutes."]}}